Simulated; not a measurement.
{"formula": "VWMnCo9", "space_group": "R3m", "property": "Bader charges", "method": {"name": "r²SCAN, with Bader's analysis of the density", "program": "our DFT code", "known_error": "In our tests on over 100 crystals, our DFT code's and VASP's mean charges of an element differed by 0.01 e in the median, and by about 0.3 e at most, in perchlorates, where our DFT code's match a calculation with all the electrons."}, "notes": ["A Bader charge is not an oxidation state: in a salt it's usually smaller, and in an alloy it also counts how the atoms share the space.", "Our own script averages the atoms' charges, and gives any maximum of the density on a bond between two like atoms of a non-metal or metalloid to those atoms.", "Electrons between the atoms, as in an electride, count as an atom's unless the density has a maximum there.", "The values leave out spin–orbit coupling.", "The remaining notes are on the crystal's structure and ground state.", "r²SCAN puts the magnetic metals Cr, Fe and Co too low in energy beside many of their compounds, so one that has been made can seem unstable, most of all where that element is among its competing phases.", "r²SCAN can give a metal moments that are too large, or that the real one lacks, and can choose the wrong order."], "values": {"mean_charges_e": {"V": 1.05, "W": 0.63, "Mn": 0.63, "Co": -0.26}, "mean_basin_volumes_Å3": {"V": 9.4, "W": 13.7, "Mn": 10.2, "Co": 11.5}}, "structure": {"cell": {"a": 5.036, "c": 18.652}, "sites": [["V", "3a", 0, 0, 0], ["W", "3a", 0, 0, 0.2149], ["Mn", "3a", 0, 0, 0.7759], ["Co", "9b", 0.1639, 0.8361, 0.5555], ["Co", "9b", 0.1664, 0.8336, 0.3289], ["Co", "9b", 0.1718, 0.8282, 0.1067]], "relaxed_in": "r²SCAN", "starting_structure": "a calculated one, made by putting other elements into a structure from the Materials Project or the Crystallography Open Database and relaxing it with the learned potential PET-OMat"}, "ground_state": {"method": "r²SCAN", "program": "our DFT code", "energy_above_hull_meV_per_atom": 152, "magnetic_order": "ferrimagnetic"}, "run_times": {"this_property": ["Our DFT code, r²SCAN single point with Bader charges (12 atoms, 700 k-points, spin-polarised): 51 s on 16 vCPUs (AMD EPYC)."]}}